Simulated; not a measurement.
{"material": "amorphous Ta₇₁Ti₁₇Ge₁₂ oxide", "nominal_atomic_percent": {"Ge": 3.58, "O": 70.19, "Ta": 21.16, "Ti": 5.07}, "how_its_cells_were_made": "The learned potential PET-MAD-S 1.6 cooled 6 melts of about 100 atoms (starting temperature 3900 to 4400 K) at 87 to 96 K/ps, with its pressure corrected to DFT's, to 45% of their starting temperature, and then to 300 K in a few ps. VASP, in r²SCAN+rVV10 without spin, then relaxed each glass's atoms and volume at 0 K. Springs kept the hot anions from pairing. So fast a quench leaves more disorder than a real glass has, and the composition may really crystallise or unmix.", "cell": "Number 2 of 6. One cell's values scatter about the glass's.", "atoms_in_the_cell": {"Ge": 3, "O": 71, "Ta": 22, "Ti": 5}, "structure": {"method": "A learned potential's quench, last relaxed in r²SCAN+rVV10 by our DFT code.", "cubic_cell_side_angstrom": 11.044, "positions_angstrom": {"Ge": [[7.5, 4.66, 9.22], [5.6, 10.07, 1.8], [3.88, 2.43, 2.43]], "O": [[9.61, 8.85, 8.48], [9.54, 2.4, 6.21], [8.86, 4.18, 8.24], [6.41, 2.6, 4.59], [9.59, 1.65, 9.9], [1.83, 3.77, 4.6], [0.13, 6.46, 0.27], [4.85, 0.61, 7.03], [4.3, 9.97, 2.97], [1.41, 7.63, 9.36], [2.82, 4.93, 8.16], [3.97, 4.13, 2.62], [2.15, 8.8, 4.21], [2.97, 1.49, 3.54], [2.15, 9.97, 7.78], [10.14, 6.29, 7.0], [0.7, 8.51, 2.0], [4.43, 3.22, 9.61], [8.69, 0.84, 3.94], [6.51, 0.65, 9.07], [8.05, 4.76, 5.65], [0.88, 1.04, 6.39], [4.07, 6.86, 3.5], [7.78, 6.52, 8.09], [10.09, 3.98, 11.02], [8.06, 10.47, 10.74], [2.27, 6.22, 5.78], [4.32, 4.46, 5.53], [8.05, 6.22, 2.09], [2.68, 9.58, 10.51], [6.87, 8.35, 3.96], [0.64, 4.02, 6.98], [4.74, 9.02, 8.14], [4.78, 8.8, 5.47], [1.81, 5.8, 2.87], [10.25, 4.84, 4.72], [5.27, 5.98, 0.87], [4.83, 10.87, 0.46], [6.5, 5.54, 4.03], [0.6, 10.9, 3.76], [6.06, 3.14, 7.23], [8.85, 7.64, 0.23], [8.84, 8.07, 5.3], [4.08, 7.01, 9.18], [3.57, 0.84, 9.1], [1.34, 1.43, 10.4], [0.97, 3.19, 1.66], [3.42, 2.1, 0.79], [7.04, 8.78, 7.34], [9.4, 9.59, 2.74], [5.84, 5.35, 8.93], [2.84, 7.4, 0.94], [5.75, 6.52, 6.41], [6.97, 10.75, 2.7], [2.03, 10.85, 1.62], [6.96, 2.98, 9.65], [6.6, 7.81, 10.02], [10.17, 5.1, 2.41], [3.14, 2.54, 7.05], [9.65, 10.41, 5.57], [7.86, 5.41, 10.75], [2.87, 4.92, 0.1], [10.4, 0.91, 1.35], [6.92, 10.62, 5.41], [6.18, 8.46, 1.43], [8.17, 3.49, 3.03], [5.48, 1.74, 2.4], [3.11, 10.94, 5.45], [10.8, 2.39, 3.82], [7.77, 1.85, 1.1], [10.89, 9.61, 11.02]], "Ta": [[5.64, 9.97, 6.59], [5.62, 7.19, 4.63], [5.93, 7.37, 8.38], [10.39, 1.11, 5.17], [8.56, 5.14, 3.64], [7.87, 1.37, 10.36], [3.03, 0.5, 10.98], [7.26, 1.73, 2.98], [11.03, 10.25, 2.06], [9.89, 4.3, 6.64], [9.25, 9.13, 10.32], [2.65, 10.6, 3.6], [6.15, 4.1, 5.6], [3.52, 5.77, 1.7], [8.29, 9.78, 4.3], [2.6, 0.67, 7.04], [8.95, 7.67, 7.14], [5.27, 1.94, 8.49], [2.85, 8.66, 8.93], [11.03, 2.32, 0.29], [3.9, 5.03, 9.58], [2.48, 4.27, 6.27]], "Ti": [[2.27, 7.01, 4.19], [6.85, 6.97, 0.71], [1.21, 7.88, 0.32], [9.63, 5.61, 0.68], [0.52, 3.95, 3.31]]}}, "density": {"method": "The volume that VASP's r²SCAN+rVV10 gave after the learned potential's quench.", "known_error": "It was 4% from the measured density (root mean square) in 45 oxide glasses and dense films.", "g_per_cm3": 6.87}, "thermal_conductivity": {"method": "Calculated by the harmonic theory of Allen and Feldman, in r²SCAN+rVV10 without spin, by our plane-wave PAW DFT code. That relaxed the cell's atoms again at its volume, to 0.003 eV/Å, and found its force constants by perturbation theory, at 500 eV and Γ. They were interpolated to 4×4×4 wavevectors, with the long-ranged forces of the Born charges. A mode's diffusivity sums its couplings to the others by the heat flux, and we gave that sum's delta function a Gaussian's standard deviation of 1.1 meV, which is four spacings of the lower half of the modes. The modes have Bose–Einstein statistics, and the structure is frozen at every temperature. Anharmonicity, the long free paths of sound waves, any electrons' heat and a film's interfaces are left out.", "known_error": "It usually reads low, and it failed its check on films. For about 55 bulk oxide glasses at room temperature, it gave a median 0.8 of the measured value, and 0.65 to 1.1 for eight in ten. About a quarter of those were measured as diffusivities, which we multiplied by our own heat capacities. For 19 oxide and nitride films the median was 0.8 too, but that range was 0.5 to 1.6, and it predicted the changes between one laboratory's films no better than assuming none. In–Zn and In–Ga–Zn oxides read 0.45 to 0.75, and no oxide of Hf or Zr could be checked. Other temperatures are nearly unchecked, and the cold values can be much lower still, as Si₃N₄'s was at 100 K.", "cautions": ["Some of these results are doubtful; see the notes after them."], "at_300_k_w_per_m_k": 0.707, "along_x_y_and_z_at_300_k_w_per_m_k": [0.686, 0.766, 0.669], "by_temperature_w_per_m_k": {"100 K": 0.373, "150 K": 0.5, "200 K": 0.591, "250 K": 0.658, "300 K": 0.707, "400 K": 0.773, "500 K": 0.813, "600 K": 0.837}, "notes_on_the_results": {"cautions": ["In this cell, some interpolated modes away from Γ are imaginary, and are left out."]}}, "dielectric_response": {"method": "Perturbation theory in r²SCAN+rVV10 by our DFT code, on a shifted 2×2×2 mesh, with the ions' part from the harmonic modes at Γ. One soft mode can dominate that part in a cell.", "known_error": "These weren't themselves checked against measurements. In 356 oxide cells both constants were a median 2% above those of a method in VASP, whose static constant erred by about 25% against measured oxides. That one was 1.6 to 1.8 times too high for five of nine films with much La or Zr, and only 0.4 to 0.6 of the four highest measured constants, those of Nb₂O₅, SrTa₂O₆, LaLuO₃ and a bismuth borate.", "electronic_dielectric_constant": 4.41, "static_dielectric_constant": 21.6, "mean_born_charges_e": {"Ge": 4.26, "O": -2.49, "Ta": 6.25, "Ti": 5.22}}, "run_times": ["r²SCAN+rVV10 relaxation, perturbation theory with a field and Allen–Feldman sums in our DFT code (101 atoms): 587 s on 16 vCPUs (AMD EPYC)."]}